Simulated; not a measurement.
{"formula": "MnO", "space_group": "R-3m", "property": "the elastic constants, and the bulk, shear and Young's moduli", "method": {"name": "small strains, starting from the crystal as relaxed in optB86b-vdW", "program": "VASP 6.6.1", "run_in": "optB86b-vdW", "as_run": ["VASP strained the relaxed crystal, in optB86b-vdW."], "by_quantity": ["elastic constant C₁₁, elastic constant C₁₂, elastic constant C₁₃, elastic constant C₃₃, elastic constant C₄₄, elastic constant C₆₆: optB86b-vdW; in the listed cell's axes, as a mean over any domains of the calculated R-3m structure"], "in_general": "The cell is strained slightly along each independent direction, its atoms are relaxed, and the elastic constants are read from the stresses, in the ground state's own method and magnetic order. The moduli are Hill's means for a dense polycrystal at 0 K. They say how a perfect crystal gives at first, and nothing of when it yields or breaks. Our DFT code, VASP or ABINIT gives the forces and stresses, and our own scripts fit the constants to them. Outside our DFT code they also relax the atoms, and they correct VASP's stress for its cutoff."}, "notes": ["VASP strained the relaxed crystal, in optB86b-vdW."], "structure": {"cell": {"a": 3.161, "c": 7.376}, "sites": [["Mn", "3a", 0, 0, 0], ["O", "3b", 0, 0, 0.5]], "relaxed_in": "optB86b-vdW", "starting_structure": "a measured one from the Crystallography Open Database"}, "values": {"bulk_modulus_in_GPa": 155, "shear_modulus_in_GPa": 50, "Young's_modulus_in_GPa": 135}, "notes_on_the_results": {"notes": ["Elastic constants in GPa (atoms relaxed under strains of about 1%, x along a and y in the plane of a and b): C₁₁ = 255, C₁₂ = 135, C₁₃ = 110, C₃₃ = 198, C₄₄ = 40.2, C₁₄ = 7.9.", "A polycrystal, by Hill's mean: bulk modulus 155 GPa, shear modulus 50.0 GPa, Young's modulus 135 GPa, Poisson's ratio 0.35."]}, "run_times": {"this_calculation": ["The learned potential PET-OMat, finite-difference Hessian to precondition DFT's relaxation, 5 runs (4 atoms): 2 s each on 4 vCPUs (AMD EPYC), summing to 10 s.", "VASP, optB86b-vdW relaxation in a fixed cell for the elastic constants, 5 runs (4 atoms, 500 k-points, spin-polarised, 1 step): 48 to 85 s each on 16 vCPUs, summing to 5.7 min.", "Together these used 92 vCPU-minutes."]}}